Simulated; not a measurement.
{"formula": "Cs2Na3Br5", "space_group": "C2/m", "property": "refractive index and optical absorption", "method": {"name": "r²SCAN+rVV10 by independent particles, moved to HSE06's gap, without excitons, local fields, phonons or spin–orbit coupling", "program": "dft", "known_error": "In our tests on 54 crystals with direct gaps over 1.2 eV, it missed the refractive index measured below the gap by 3% on average, while Abbe numbers were about a quarter too high, and absorption near the edge was often only half the measured."}, "notes": ["The onsets rest on HSE06's gap, which is too narrow in such halides, and leave out excitons, which lower a real edge and so take back part of that error. In our tests on five, that gap lay from 1.5 eV under the measured edge of absorption to 0.3 above it.", "The remaining notes are on the crystal's structure and ground state.", "The gap of a halide in r²SCAN+rVV10 is typically 25 to 35% too narrow, by our tests."], "caution": "Some of these results are doubtful; see the notes after them.", "values": {"refractive_index_at_long_wavelengths": 1.66, "electronic_permittivity": 2.76, "refractive_index_at_589_nm": 1.69, "birefringence_at_long_wavelengths": 0.005, "birefringence_at_589_nm": 0.006, "abbe_number": 37, "onset_of_direct_absorption_at_1_per_μm_eV": 5.37, "onset_above_band_gap_eV": 0.13, "onset_of_direct_absorption_at_10_per_μm_eV": 6.32, "direct_absorption_at_589_nm_per_μm": 0, "efficiency_of_an_ideal_solar_cell_0.5_μm_thick_by_direct_absorption_percent": 0.0}, "structure": {"cell": {"a": 15.967, "b": 4.581, "c": 11.348, "beta": 124.94}, "sites": [["Cs", "4i", 0.1743, 0, 0.7695], ["Na", "2a", 0, 0, 0], ["Na", "4i", 0.3842, 0, 0.6214], ["Br", "2d", 0, 0.5, 0.5], ["Br", "4i", 0.1893, 0, 0.3155], ["Br", "4i", 0.424, 0, 0.0893]], "relaxed_in": "r²SCAN+rVV10", "starting_structure": "a calculated one from the Alexandria database"}, "ground_state": {"method": "r²SCAN+rVV10", "program": "dft", "energy_above_hull_meV_per_atom": 38, "magnetic_order": "none"}, "notes_on_the_results": {"notes": ["Every transition is moved up by 0.62 eV, which makes the least direct gap 5.24 eV, as in HSE06. That is also its band gap.", "The transition across r²SCAN+rVV10's least direct gap, at Γ, is allowed: its Kane energy 2|p|²/m is 1.70 eV, as a mean over polarisations. Another strong transition lies only 0.14 eV higher, and isn't counted.", "Some polarisation reaches 1 per μm at 5.26 eV, and at 5.52 eV all of them do, a spread of 0.26 eV. The first polarisation lies at 21° from c and the last along b, 90° apart.", "Up to 12 eV, the mean ε₂, smoothed by 0.1 eV, has peaks of 3.6 at 8.3 eV and 3.6 at 10.3 eV.", "Spin–orbit coupling, which is left out, narrows the least direct gap by 0.12 eV, and may move the onsets by as much.", "The remaining notes are on the crystal's structure and ground state.", "Learned potentials relaxed some other structures of this formula and put them higher, and DFT didn't calculate them, so one may still be lower."]}, "run_times": {"this_property": ["HSE06 single point with band energies (10 atoms, 24 k-points, bands at 5 k-points): 15 s on 16 vCPUs (Intel Xeon).", "r²SCAN+rVV10 single point with independent-particle optics (10 atoms, 60 k-points, 99 bands, k·p interpolation between the k-points): 1.8 min on 4 vCPUs (Intel Xeon).", "r²SCAN+rVV10 single point with independent-particle optics (10 atoms, 60 k-points, 1 k-point for the optics, 32 empty bands): 52 s on 4 vCPUs (Intel Xeon).", "Together these used 15 vCPU-minutes."]}}